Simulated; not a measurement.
{"material": "amorphous Hf₇₀La₃₀ oxynitride with 31% N", "nominal_atomic_percent": {"Hf": 26.91, "La": 11.53, "N": 19.08, "O": 42.48}, "how_its_cells_were_made": "The learned potential PET-MAD-S 1.6 cooled 6 melts of about 102 atoms (starting temperature 4400 to 4500 K) at 97 to 99 K/ps, with its pressure corrected to DFT's, to 45% of their starting temperature, and then to 300 K in a few ps. VASP, in r²SCAN+rVV10 without spin, then relaxed each glass's atoms and volume at 0 K. Springs kept the hot anions from pairing. So fast a quench leaves more disorder than a real glass has, and the composition may really crystallise or unmix.", "cell": "Number 5 of 6. One cell's values scatter about the glass's.", "atoms_in_the_cell": {"Hf": 27, "La": 11, "N": 19, "O": 42}, "structure": {"method": "A learned potential's quench, last relaxed in r²SCAN+rVV10 by our DFT code.", "cubic_cell_side_angstrom": 11.298, "positions_angstrom": {"Hf": [[3.14, 6.42, 8.91], [0.85, 6.74, 3.07], [0.95, 5.71, 11.25], [7.91, 1.3, 0.59], [0.61, 6.51, 6.12], [4.36, 4.2, 10.89], [5.6, 2.18, 3.52], [8.5, 2.98, 4.53], [10.57, 3.43, 2.12], [1.41, 3.01, 9.46], [2.18, 0.63, 0.03], [7.67, 9.65, 9.75], [0.39, 9.25, 4.82], [7.19, 4.52, 1.4], [6.97, 8.61, 6.83], [5.28, 1.51, 9.79], [5.25, 10.94, 1.38], [9.75, 4.26, 7.22], [10.31, 0.95, 9.02], [9.37, 3.92, 10.3], [9.33, 6.71, 0.81], [2.63, 1.43, 3.21], [10.11, 9.82, 0.4], [10.93, 0.33, 2.67], [6.98, 6.37, 9.33], [2.41, 4.02, 6.09], [4.65, 9.62, 9.78]], "La": [[6.05, 4.32, 7.03], [2.21, 8.83, 0.93], [10.63, 7.96, 8.75], [0.17, 1.71, 5.76], [3.94, 9.42, 4.21], [6.14, 7.65, 1.4], [5.24, 0.36, 6.61], [1.97, 10.39, 8.03], [7.83, 10.66, 3.93], [8.64, 6.49, 4.56], [3.95, 5.29, 3.27]], "N": [[6.32, 11.19, 10.84], [2.72, 10.27, 10.37], [7.98, 6.27, 2.28], [9.17, 11.25, 1.44], [8.82, 3.21, 1.06], [6.52, 1.12, 2.14], [5.03, 5.41, 9.33], [9.71, 10.27, 9.77], [3.45, 2.21, 10.54], [1.71, 8.58, 3.42], [9.91, 1.82, 3.56], [0.75, 8.45, 6.78], [3.27, 11.28, 1.83], [7.88, 5.57, 11.02], [2.44, 4.78, 10.17], [0.76, 1.1, 9.92], [10.69, 3.18, 8.71], [10.87, 7.31, 4.51], [6.62, 10.13, 8.15]], "O": [[10.95, 5.53, 1.75], [11.1, 0.13, 7.36], [8.28, 7.95, 8.64], [6.95, 1.56, 4.98], [3.19, 10.41, 6.18], [1.56, 7.29, 10.01], [8.48, 8.51, 0.37], [2.22, 6.27, 1.5], [8.71, 1.88, 10.04], [4.34, 4.14, 5.46], [1.14, 0.1, 4.14], [6.11, 3.0, 11.09], [10.38, 5.99, 10.34], [5.95, 9.7, 5.45], [0.3, 4.32, 6.21], [8.09, 4.59, 5.85], [6.23, 8.11, 10.18], [5.77, 2.28, 8.06], [8.24, 4.66, 8.6], [11.07, 7.99, 0.93], [6.13, 9.69, 2.64], [4.29, 0.07, 8.7], [0.92, 1.95, 2.0], [10.15, 10.15, 3.86], [1.96, 2.75, 4.64], [4.28, 0.85, 4.33], [5.2, 5.24, 1.17], [4.55, 9.11, 0.52], [10.22, 6.27, 7.19], [9.75, 4.4, 3.72], [4.79, 7.33, 3.35], [2.41, 5.83, 7.18], [1.86, 5.68, 4.47], [8.39, 8.69, 5.5], [3.82, 8.29, 8.59], [6.78, 3.85, 3.39], [0.07, 3.75, 11.27], [9.36, 2.46, 6.28], [3.93, 2.92, 2.6], [0.58, 10.66, 1.01], [2.18, 2.74, 7.58], [6.45, 6.69, 7.19]]}}, "density": {"method": "The volume that VASP's r²SCAN+rVV10 gave after the learned potential's quench.", "known_error": "It was 4% from the measured density (root mean square) in 45 oxide glasses and dense films.", "g_per_cm3": 8.39}, "thermal_conductivity": {"method": "Calculated by the harmonic theory of Allen and Feldman, in r²SCAN+rVV10 without spin, by our plane-wave PAW DFT code. That relaxed the cell's atoms again at its volume, to 0.003 eV/Å, and found its force constants by perturbation theory, at 500 eV and Γ. They were interpolated to 4×4×4 wavevectors, with the long-ranged forces of the Born charges. A mode's diffusivity sums its couplings to the others by the heat flux, and we gave that sum's delta function a Gaussian's standard deviation of 1 meV, which is four spacings of the lower half of the modes. The modes have Bose–Einstein statistics, and the structure is frozen at every temperature. Anharmonicity, the long free paths of sound waves, any electrons' heat and a film's interfaces are left out.", "known_error": "It usually reads low, and it failed its check on films. For about 55 bulk oxide glasses at room temperature, it gave a median 0.8 of the measured value, and 0.65 to 1.1 for eight in ten. About a quarter of those were measured as diffusivities, which we multiplied by our own heat capacities. For 19 oxide and nitride films the median was 0.8 too, but that range was 0.5 to 1.6, and it predicted the changes between one laboratory's films no better than assuming none. In–Zn and In–Ga–Zn oxides read 0.45 to 0.75, and no oxide of Hf or Zr could be checked. Other temperatures are nearly unchecked, and the cold values can be much lower still, as Si₃N₄'s was at 100 K.", "at_300_k_w_per_m_k": 0.698, "along_x_y_and_z_at_300_k_w_per_m_k": [0.721, 0.69, 0.683], "by_temperature_w_per_m_k": {"100 K": 0.371, "150 K": 0.493, "200 K": 0.585, "250 K": 0.651, "300 K": 0.698, "400 K": 0.756, "500 K": 0.787, "600 K": 0.806}}, "dielectric_response": {"method": "Perturbation theory in r²SCAN+rVV10 by our DFT code, on a shifted 2×2×2 mesh, with the ions' part from the harmonic modes at Γ. One soft mode can dominate that part in a cell.", "known_error": "These weren't themselves checked against measurements. In 356 oxide cells both constants were a median 2% above those of a method in VASP, whose static constant erred by about 25% against measured oxides. That one was 1.6 to 1.8 times too high for five of nine films with much La or Zr, and only 0.4 to 0.6 of the four highest measured constants, those of Nb₂O₅, SrTa₂O₆, LaLuO₃ and a bismuth borate.", "electronic_dielectric_constant": 5.0, "static_dielectric_constant": 20.5, "mean_born_charges_e": {"Hf": 4.6, "La": 4.28, "N": -3.18, "O": -2.64}}, "run_times": ["r²SCAN+rVV10 relaxation, perturbation theory with a field and Allen–Feldman sums in our DFT code (99 atoms): 954 s on 16 vCPUs (AMD EPYC)."]}